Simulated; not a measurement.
{"formula": "BaRh2In5", "space_group": "Immm", "property": "surface energy and work function", "of": {"face": "(0 1 1)", "terminations": ["Ba, with In at 0.93 Å beneath it as cut", "In, with Rh at 0.81 Å beneath it as cut"]}, "method": {"name": "r²SCAN on a slab", "program": "dft", "known_error": "In our r²SCAN tests, work functions were 0.2 eV too low on average and up to 0.7 (37 faces of 16 crystals), and five elements' mean surface energies within 21% of measurement; compounds' are untested."}, "notes": ["The surface stress is rough: in our test on one face of a metal, it went from 0.8 to 1.9 N/m with the mesh and the thickness.", "The cut breaks 23.2 Ba–In (3.69 to 4.13 Å), 6.6 Ba–Rh (3.76 Å), 6.6 In–In (3.13 Å) and 6.6 Rh–In (2.68 Å) bonds per nm², for the two new faces together.", "The slab's two sides differ, so its energy and stress are their means, and any pair of numbers is in the order of the terminations.", "The slab is bare and stoichiometric. A learned potential (PET-OMat) chose its cut and starting positions, from which r²SCAN relaxed it, with its middle held. A reconstruction may have been missed, and no other thickness was tried."], "caution": "Some of these results are doubtful; see the notes after them.", "values": {"mean_surface_energy_J_per_m2": 0.91, "work_function_eV": [2.3, 3.89], "mean_tensile_surface_stress_averaged_over_directions_N_per_m": 0.7, "outer_atoms_move_out_from_slab_middle_A": [{"Ba": -0.28}, {"In": 0.34}]}, "structure": {"cell": {"a": 4.42, "b": 7.799, "c": 11.217}, "sites": [["Ba", "2a", 0, 0, 0], ["Rh", "4j", 0.5, 0, 0.2708], ["In", "2d", 0.5, 0, 0.5], ["In", "8l", 0, 0.1969, 0.3415]], "relaxed_in": "r²SCAN", "starting_structure": "a calculated one from the Alexandria database", "slab": {"atoms": 16, "thickness_A": 12.8, "surface_cell": {"a": 4.42, "b": 7.18, "gamma": 72.1}}}, "ground_state": {"method": "r²SCAN", "program": "dft", "energy_above_hull_meV_per_atom": 23, "magnetic_order": "none"}, "notes_on_the_results": {"notes": ["Relaxing moves In atoms by up to 2.1 Å, so the values are of a face that has rearranged, and may no longer end as it was cut.", "Another cut of this face gives 0.88 J/m²."]}, "run_times": {"this_property": ["The learned potential PET-OMat, first guess at the structure, which DFT may not use (8 atoms): 9 s on 4 vCPUs (AMD EPYC).", "The learned potential PET-OMat, screening and relaxations of candidate slabs, 4 runs (at most 112 atoms): from 40 s (1 face) to 3.9 min (13 faces) on 16 vCPUs (Intel Xeon), summing to 6.1 min.", "r²SCAN relaxation in a fixed cell, 4 runs (cell with vacuum): from 32 s (16 atoms, 81 k-points, 5 steps) to 60 s (32 atoms, 30 k-points, 6 steps) on 16 vCPUs, summing to 2.9 min.", "r²SCAN single point, 8 runs: from 20 s (24 atoms, 65 k-points, cell with vacuum) to 1.8 min (16 atoms, 616 k-points) on 16 vCPUs, summing to 6.5 min.", "Together these used 4.1 vCPU-hours.", "These runs were for 4 cuts of its faces together."]}}